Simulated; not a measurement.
{"formula": "Mg5Rh2Ir", "space_group": "I4/mmm", "property": "plasma frequency and Fermi velocity", "method": {"name": "r²SCAN", "program": "The DFT code and BoltzTraP2 26.3.1", "known_error": "In our tests on 28 metals, its plasma frequencies missed the measured ones by 13% in the median and were mostly too high, most of all in the magnets Fe and FeSn, at 1.7 and 2.6 times the measured."}, "notes": ["BoltzTraP2 interpolated the bands from 405 irreducible k-points. The sums over the Fermi surface are at 300 K, without spin–orbit coupling. The plasma frequency is Drude's, unscreened. All electrons are taken to have one mean free path λ, which isn't calculated. Correlations that make electrons heavier are left out."], "values": {"plasma_frequency_eV": 4.43, "rms_fermi_velocity_1e5_m_per_s": 5.82, "resistivity_times_mean_free_path_1e-16_ohm_m2": 15.5, "lowest_plasma_frequency_eV": 3.92, "highest_plasma_frequency_eV": 5.31, "resistivity_times_mean_free_path_along_best_axis_1e-16_ohm_m2": 11.2, "resistivity_times_mean_free_path_along_worst_axis_1e-16_ohm_m2": 19.2}, "structure": {"cell": {"a": 6.326, "c": 6.256}, "sites": [["Mg", "2a", 0, 0, 0], ["Mg", "8f", 0.25, 0.25, 0.25], ["Rh", "4c", 0, 0.5, 0], ["Ir", "2b", 0, 0, 0.5]], "relaxed_in": "r²SCAN", "starting_structure": "a calculated one from the Alexandria database"}, "ground_state": {"method": "r²SCAN", "program": "dft", "energy_above_hull_meV_per_atom": 59, "magnetic_order": "none"}, "notes_on_the_results": {"notes": ["The plasma frequency is 3.92 eV in the ab plane and 5.31 along c, with a root mean square of 4.43. On their own k-mesh, these sums have 0.35 states per eV and atom at the Fermi level.", "The resistivity times λ is 19.2 × 10⁻¹⁶ Ω m² in the ab plane and 11.2 along c, with a harmonic mean of 15.5."]}, "run_times": {"this_property": ["r²SCAN single point with band energies, 2 runs (8 atoms, 7×7×7 k-mesh): 11 s (bands at 66 k-points) and 17 s (bands at 163 k-points) on 4 vCPUs (AMD EPYC).", "r²SCAN single point with band energies, 3 runs (8 atoms, 7×7×7 k-mesh): from 8 s (bands at 405 k-points) to 11 s (bands at 320 k-points) on 16 vCPUs (AMD EPYC), summing to 29 s.", "BoltzTraP2, band interpolation and Boltzmann transport, 3 runs (8 atoms, 5 bands): from 6 s (66 irreducible k-points) to 7 s (405 irreducible k-points) on 4 vCPUs (Intel Xeon), summing to 19 s.", "Together these used 11 vCPU-minutes."]}}